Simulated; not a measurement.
{"material": "A free film of polar orthorhombic (Pca2₁) ZrO2 with (111) faces, 10 layers of cations thick, at its crystal's own lattice, with 1 × (OH⁻ added on the polarisation's positive face and H⁺ added on its negative one) in the cell", "series": ["A free film of polar orthorhombic (Pca2₁) ZrO2 with (111) faces, at its crystal's own lattice, with 1 × (OH⁻ added on the polarisation's positive face and H⁺ added on its negative one) in the cell. What changes is the thickness.", "A free film of polar orthorhombic (Pca2₁) ZrO2 with (111) faces, 10 layers of cations thick, at its crystal's own lattice. What changes is what cancels the polarisation's bound charge.", "A free film of a compound in the phase polar orthorhombic (Pca2₁) with (111) faces, 10 layers of cations thick, at its crystal's own lattice, with 1 × (OH⁻ added on the polarisation's positive face and H⁺ added on its negative one) in the cell. What changes is the compound."], "method": "Plane-wave PAW DFT in VASP 6.6.1, with static nuclei and a 600 eV cutoff, on a neutral periodic film of Zr40O81H2 with 14 Å of vacuum and a dipole correction. It was cut from the crystal's r²SCAN+rVV10 structure (indexed on a cell of 5.273, 5.062 and 5.085 Å at 90.0°, 90.0° and 90.0°), with a face of 7.175 × 7.310 Å at 60.8°. Energies are on a 1×2 k-mesh that is shifted off Γ. Levels are on a 2×2 one with Γ, which can miss a band's edge, and so are HSE06's energies, as differences from r²SCAN+rVV10's. One-shot HSE06 is HSE06's energy and levels on r²SCAN+rVV10's orbitals, without self-consistency. There is no vibrational energy, substrate or electrode. The learned potential PET-MAD, with an electrostatic term of ours, relaxed 792 arrangements of a face on 1 cut of the crystal, with the inside held, and then 48 whole films. It also relaxed 1 start made from the forms that like films take at another thickness or strain, in a smaller cell or in a like compound. With steps from PET-MAD, r²SCAN+rVV10 relaxed 3 structures, and this is the lowest that keeps the phase. The others ended +0.04 and +0.16 eV from it. No larger cell was searched, and no other phase unless this film or a like one fell into it. Every atom was free, with no symmetry. The other functionals' values are single points on that structure and on its crystal's. By our own marks, a film keeps its phase if at most a twentieth of its middle layers' bonds break, as few are new, and as vectors they lie within 0.35 Å of the crystal's on average. A bond that moves by over 1.2 Å counts as broken.", "known_errors": ["We have no measured energy for this sort of ending.", "The crystals' ionisation energies in HSE06, one-shot or self-consistent, against 9 from photoemission on oxides and GaN: 7% off on average (our mark is 10%), and 3 are too large in size; the changes between them are 71% off (mark 50%), and 24 of 27 go the right way. This missed our marks.", "A search with twice the effort, from another seed, found a lower form, by over 0.02 J/m², in 3 of 34 films with an ending or moved ions that keep their phase. The largest gain was 0.09 J/m², or 8% of their mean surface energy.", "The records give the forms so found, but a film with no such start may have missed as much.", "With hydrogen on the faces, the levels depend on which of several nearly tied arrangements is lowest. In 33 of our first 94 watered films with several forms, those within 0.1 eV of each other differed by over 0.5 eV in the vacuum's step, and by up to 1.9 eV, or 30% of an ionisation energy.", "In PBEsol, Quantum ESPRESSO's energies for each area differ from VASP's by 1.1% on average, in 82 of our bare films.", "On average over the 319 of our bare ZrO2 films that had both, one-shot HSE06 differs from self-consistent HSE06 by 0.2% in the energy for each area, +0.05 eV (+0.6%) in the ionisation energy and +0.12 eV (+2.4%) in the gap."], "doubts": ["Some of these results are doubtful; see the notes after them."], "thickness_at_the_crystal's_density_nm": 2.97, "r²SCAN+rVV10_phase": "Of the 137 bonds that its middle has as cut, it has broken 0, and it has made 0 new. As vectors they lie 0.01 Å from the crystal's. The coordination there is 6.8. So it keeps its phase.", "energies": {"about": "The film's energy over that of its crystal and the gases, for the area of its two faces, so it's their mean. The cell takes up 1 H2O, as free molecules at 0 K.", "surface_energy_J_per_m2": {"r²SCAN+rVV10": 1.167, "r²SCAN": 0.964, "PBEsol": 0.93, "LDA": 1.095, "one-shot HSE06": 0.916, "spread_as_percent_of_the_main_value": 22}, "the_compound's_usual_phase": "monoclinic (P2₁/c)", "the_film's_energy_over_that_phase's_crystal_and_the_gases_meV_per_cation": {"r²SCAN+rVV10": 201.5, "r²SCAN": 187.7, "PBEsol": 185.1, "LDA": 196.5, "one-shot HSE06": 193.2}, "its_own_crystal's_part_of_that_meV_per_cation": {"r²SCAN+rVV10": 34.8, "r²SCAN": 50.0, "PBEsol": 52.3, "LDA": 40.1, "one-shot HSE06": 62.4}, "energy_of_the_change_from_the_bare_film_eV": {"for": "each pair of charges", "r²SCAN+rVV10": -3.288, "r²SCAN": -2.992, "PBEsol": -2.895, "LDA": -3.414, "one-shot HSE06": -2.607, "methods_agree_on_the_sign": "yes"}}, "r²SCAN+rVV10_stress": {"about": "The film's stress beyond its crystal's, as the mean of its two faces. It's positive where a face would shrink, and x is along the cell's first axis.", "surface_stress_N_per_m": {"xx": 5.18, "yy": 2.76, "xy": 0.13}}, "r²SCAN+rVV10_polarisation": {"the_crystal's_bound_charge_by_formal_charges": "0.91 e on each face of the cell (32 μC/cm²), positive on the bottom", "opposite_charge_of_the_moved_ions_e": 1, "cations'_mean_shift_against_the_anions_along_x_y_and_the_normal_A": {"in_the_crystal": [0.205, -0.115, -0.169], "in_the_film's_middle": [0.206, -0.117, -0.181]}, "about_that_shift": "The film's is the crystal's, plus the mean change in each middle cation's offset from the centre of the 8 anions that are its nearest in the unstrained crystal.", "that_shift_in_the_middle_along_the_crystal's_as_percent_of_it": 103}, "levels_eV": {"the_top's_vacuum_over_the_bottom's": {"r²SCAN+rVV10": -0.62, "r²SCAN": -0.62, "PBEsol": -0.56, "LDA": -0.55}, "about_the_edges": "Against the vacuum beside each face. The film's own edges are its last filled and first empty levels, wherever in the film they lie. The crystal's edges are those of the bulk, placed by the mean potential at the middle layers' cations, so they leave out surface states and confinement.", "the_film's_own_edges": {"r²SCAN+rVV10": {"top": {"ionisation_energy": 5.9, "electron_affinity": 2.02}, "bottom": {"ionisation_energy": 6.52, "electron_affinity": 2.64}, "gap": 3.88}, "one-shot HSE06": {"top": {"ionisation_energy": 6.66, "electron_affinity": 1.55}, "bottom": {"ionisation_energy": 7.29, "electron_affinity": 2.17}, "gap": 5.12}}, "the_crystal's_edges": {"r²SCAN+rVV10": {"top": {"ionisation_energy": 6.34, "electron_affinity": 1.95}, "bottom": {"ionisation_energy": 6.96, "electron_affinity": 2.57}, "gap": 4.39}, "one-shot HSE06": {"top": {"ionisation_energy": 7.08, "electron_affinity": 1.48}, "bottom": {"ionisation_energy": 7.7, "electron_affinity": 2.1}, "gap": 5.6}}, "change_in_the_crystal's_ionisation_energy_from_the_bare_film_as_the_faces'_mean": {"r²SCAN+rVV10": -0.76, "one-shot HSE06": -0.76, "methods_agree_on_the_sign": "yes"}}, "r²SCAN+rVV10_structure": {"about": "Coordinations are Hoppe's effective ones, with their weighted bond lengths. An anion's charge is Bader's, with its hydrogens'. A face's anions are those down to 1.2 Å under its outer layer of cations.", "space_group_within_0.05_A": "P1", "its_cut_leaves_two_like_faces": false, "the_crystal": {"coordination": 6.8, "bond_A": 2.148, "bader_charge_e": 2.68, "anions": ["4 O on 3 cations at 2.12 Å, -1.33 e", "4 O on 4 cations at 2.19 Å, -1.35 e"]}, "layers_of_cations_from_the_top": {"coordination": [5.8, 6.7, 6.8, 6.8, 6.8, 6.8, 6.8, 6.8, 6.7, 6.0], "bond_A": [2.125, 2.147, 2.147, 2.148, 2.148, 2.148, 2.148, 2.149, 2.148, 2.149], "bader_charge_e": [2.65, 2.68, 2.68, 2.68, 2.68, 2.68, 2.68, 2.68, 2.68, 2.65]}, "spacings_between_them_A": [2.953, 2.97, 2.964, 2.964, 2.965, 2.964, 2.962, 2.958, 2.976], "their_changes_from_the_crystal's_percent": [-0.4, 0.1, -0.1, -0.1, -0.1, -0.1, -0.1, -0.3, 0.3], "each_face's_anions_and_any_foreign_ones_inside": {"top": ["1 O on 2 cations at 2.01 Å, -1.28 e", "4 O on 3 cations at 2.16 Å, -1.34 e", "2 O on 4 cations at 2.19 Å, -1.34 e", "1 OH on 2 cations at 2.22 Å, -0.71 e"], "bottom": ["1 O on 2 cations at 2.03 Å, -1.28 e", "4 O on 3 cations at 2.19 Å, -1.33 e", "2 O on 4 cations at 2.20 Å, -1.35 e", "1 OH on 2 cations at 2.27 Å, -0.70 e"]}, "cell_A": [[7.175, 0.0, 0.0], [3.572, 6.378, 0.0], [0.0, 0.0, 44.7]], "fractional_positions": {"H": "0.9939 0.8841 0.8438; 0.3772 0.8380 0.1562", "O": "0.9472 0.8384 0.8267; 0.4374 0.5431 0.8181; 0.0077 0.4410 0.8127; 0.4918 0.9159 0.8123; 0.8438 0.2166 0.8026; 0.3689 0.2645 0.7846; 0.8313 0.7659 0.7772; 0.2099 0.8489 0.7764; 0.6326 0.5312 0.7587; 0.0992 0.2262 0.7515; 0.6863 0.1251 0.7489; 0.1733 0.5727 0.7466; 0.5025 0.9172 0.7347; 0.0291 0.9409 0.7184; 0.4939 0.4439 0.7114; 0.8782 0.5299 0.7097; 0.2858 0.2156 0.6918; 0.7520 0.9191 0.6859; 0.3468 0.8080 0.6829; 0.8339 0.2577 0.6800; 0.1618 0.6008 0.6684; 0.6904 0.6237 0.6522; 0.1523 0.1239 0.6446; 0.5340 0.2173 0.6433; 0.9438 0.8975 0.6257; 0.4109 0.6047 0.6196; 0.0083 0.4901 0.6166; 0.4946 0.9412 0.6138; 0.8215 0.2846 0.6021; 0.3504 0.3078 0.5858; 0.8127 0.8068 0.5783; 0.1933 0.9007 0.5769; 0.6030 0.5814 0.5595; 0.0708 0.2884 0.5533; 0.6684 0.1735 0.5503; 0.1544 0.6249 0.5474; 0.4812 0.9683 0.5358; 0.0103 0.9916 0.5195; 0.4727 0.4904 0.5120; 0.8526 0.5847 0.5107; 0.2628 0.2651 0.4931; 0.7304 0.9724 0.4870; 0.3283 0.8572 0.4840; 0.8143 0.3086 0.4811; 0.1409 0.6521 0.4696; 0.6702 0.6753 0.4532; 0.1326 0.1741 0.4456; 0.5123 0.2685 0.4443; 0.9225 0.9485 0.4268; 0.3902 0.6562 0.4207; 0.9886 0.5407 0.4177; 0.4741 0.9925 0.4147; 0.8011 0.3357 0.4033; 0.3302 0.3593 0.3868; 0.7929 0.8574 0.3794; 0.1713 0.9526 0.3781; 0.5825 0.6320 0.3606; 0.0496 0.3411 0.3542; 0.6490 0.2239 0.3514; 0.1338 0.6759 0.3484; 0.4602 0.0203 0.3375; 0.9901 0.0432 0.3206; 0.4534 0.5395 0.3132; 0.8262 0.6384 0.3114; 0.2425 0.3148 0.2940; 0.7058 0.0277 0.2884; 0.3134 0.9072 0.2856; 0.7943 0.3597 0.2818; 0.1164 0.7045 0.2735; 0.6508 0.7262 0.2528; 0.1101 0.2247 0.2466; 0.4877 0.3228 0.2444; 0.8865 0.0020 0.2295; 0.3363 0.7356 0.2260; 0.9801 0.5882 0.2185; 0.4458 0.0471 0.2157; 0.7601 0.4079 0.2014; 0.3131 0.3969 0.1844; 0.7726 0.8985 0.1806; 0.0753 0.0542 0.1805; 0.4352 0.7201 0.1697", "Zr": "0.6784 0.5795 0.8013; 0.6849 0.0529 0.7962; 0.1730 0.5954 0.7960; 0.1720 0.1254 0.7950; 0.3634 0.2568 0.7338; 0.3477 0.7467 0.7329; 0.8439 0.7928 0.7302; 0.8305 0.2850 0.7274; 0.0235 0.9362 0.6678; 0.0121 0.4256 0.6654; 0.5011 0.4803 0.6638; 0.4911 0.9676 0.6615; 0.6833 0.6203 0.6015; 0.6719 0.1093 0.5992; 0.1623 0.1625 0.5974; 0.1509 0.6515 0.5951; 0.3435 0.3038 0.5352; 0.3318 0.7930 0.5329; 0.8222 0.8464 0.5311; 0.8107 0.3353 0.5288; 0.0032 0.9876 0.4689; 0.9916 0.4766 0.4666; 0.4819 0.5301 0.4648; 0.4705 0.0190 0.4625; 0.6633 0.6712 0.4026; 0.6517 0.1603 0.4003; 0.1419 0.2141 0.3984; 0.1306 0.7026 0.3961; 0.3237 0.3541 0.3363; 0.3122 0.8437 0.3341; 0.8026 0.8968 0.3323; 0.7906 0.3857 0.3297; 0.9851 0.0349 0.2701; 0.9705 0.5306 0.2675; 0.4598 0.5804 0.2662; 0.4515 0.0704 0.2638; 0.6421 0.7305 0.2037; 0.1219 0.2710 0.2015; 0.6335 0.2023 0.2009; 0.1230 0.7687 0.1953"}}, "notes_on_the_results": {"doubts": ["The bare film that its change counts from is only metastable, 0.02 J/m² over one that has left the phase, in r²SCAN+rVV10."]}, "run_times": ["a crystal's r²SCAN+rVV10 relaxation in VASP, with steps from PET-MAD, 2 runs (12 atoms): 274 to 1,361 s each on 16 vCPUs (AMD EPYC).", "a search of the faces with the learned potential PET-MAD, 5 runs (120 to 123 atoms): 352 to 553 s each on 16 vCPUs (AMD EPYC, Intel Xeon).", "a film's r²SCAN+rVV10 relaxation in VASP, with steps from PET-MAD, 15 runs (120 to 123 atoms): 882 to 10,842 s each on 32 vCPUs (AMD EPYC, Intel Xeon).", "relaxations with the learned potential PET-MAD, 3 runs (120 to 123 atoms): 55 to 183 s each on 8 vCPUs (AMD EPYC, Intel Xeon).", "a film's single points in VASP, in r²SCAN+rVV10, r²SCAN, PBEsol and the LDA, with Bader's charges by critic2, 2 runs (120 to 123 atoms): 3,276 to 4,131 s each on 32 vCPUs (AMD EPYC).", "a film's one-shot HSE06 single point in VASP, after one in r²SCAN+rVV10, 2 runs (120 to 123 atoms): 4,718 to 6,355 s each on 32 vCPUs (AMD EPYC).", "a crystal's single points in VASP, in r²SCAN+rVV10, r²SCAN, PBEsol and the LDA, with Bader's charges by critic2 (12 atoms): 209 s on 8 vCPUs (Intel Xeon).", "a crystal's one-shot HSE06 single point in VASP, after one in r²SCAN+rVV10, 3 runs (12 atoms): 171 to 297 s each on 8 vCPUs (AMD EPYC).", "a crystal's single points in VASP, in r²SCAN+rVV10, r²SCAN, PBEsol and the LDA, with Bader's charges by critic2, 2 runs (12 atoms): 179 to 240 s each on 16 vCPUs (AMD EPYC).", "a molecule's r²SCAN+rVV10 relaxation in VASP, and its single points in the other functionals (3 atoms): 457 s on 16 vCPUs (AMD EPYC)."]}